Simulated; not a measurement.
{"formula": "HfFe6Sn6", "space_group": "P6/mmm", "property": "orbital make-up of the electronic states", "method": {"name": "r²SCAN, with Löwdin's projections of the states", "program": "our DFT code", "known_error": "In our tests on 61 crystals, our DFT code and VASP agreed within 0.05 eV on a centre and 1 point on a share nine times in ten, but another choice of orbitals often changes a share by 10 to 60% of itself, and typically moves a centre by 0.1 eV, or by 0.3 for an early metal's d and 0.7 for a metal's p."}, "notes": ["Our DFT code projects the states on free atoms' orbitals, made orthogonal by Löwdin's method, and our own script averages over energy, so counts and shares are approximate.", "A shell's centre is the mean energy of the middle 80% of its filled states, over all its element's atoms, and its marks are the means around their 10% and 90% points. Its count includes its share of the bonds, so a formally empty shell has one too.", "Energies are from the Fermi level, and states are counted down to −12 eV, or −17 for Hf 5d, Sn 5s and Sn 5p. A shell may have gaps between its marks, so its centre is a mean and needn't be a level. Weight in a distant band can pull a mark far out, and the centre too.", "Densities of states are of both spins, and are converged to about 5%, except beside narrow peaks and in dips. Those at the Fermi level are averaged over about 0.1 eV, so beside a steep edge they take in its tail.", "The rest of the states lies in shells that aren't named, such as most elements' outer s, or in no orbital, as between the atoms. Most metals' empty p shells aren't projected on, so their neighbours' counts and shares take in part of that weight.", "These states are calculated without spin–orbit coupling, which would split Hf 5d and Sn 5p.", "The remaining notes are on the crystal's structure and ground state.", "r²SCAN puts the magnetic metals Cr, Fe and Co too low in energy beside many of their compounds, so one that has been made can seem unstable, most of all where that element is among its competing phases. r²SCAN puts grey tin, the reference for Sn, about 0.1 eV per atom too far below white tin, the metal (against the real difference in Mehl et al., arXiv:2010.07168). So a metal's formation energy can be about 0.1 eV too high for each Sn atom, as our fit to measured intermetallics also finds, with a wide scatter. That changes its energy above the hull only where elemental Sn is a competing phase.", "r²SCAN can give a metal moments that are too large, or that the real one lacks, and can choose the wrong order."], "values": {"filled_shells": {"Hf 5d": {"electrons_per_atom": 3.4, "centre_eV": -2.25, "lower_mark_eV": -7.0, "upper_mark_eV": -0.2}, "Fe 3d": {"electrons_per_atom": 6.8, "centre_eV": -2.82, "lower_mark_eV": -4.6, "upper_mark_eV": -0.9}, "Sn 5s": {"electrons_per_atom": 1.4, "centre_eV": -8.02, "lower_mark_eV": -10.8, "upper_mark_eV": -3.2}, "Sn 5p": {"electrons_per_atom": 2.9, "centre_eV": -3.84, "lower_mark_eV": -8.0, "upper_mark_eV": -1.1}}, "states_at_the_fermi_level_per_eV_per_atom": 0.25, "mean_states_per_eV_per_atom_in_ranges_from_the_fermi_level": {"−1.5 to 0 eV": 0.72, "−0.3 to 0 eV": 0.53, "0 to 0.3 eV": 0.16, "0 to 1.5 eV": 0.78}, "shares_at_the_fermi_level_percent": {"Fe 3d": 50, "Hf 5d": 25, "Sn 5p": 16, "Sn 5s": 4, "the rest": 5}, "states_at_the_fermi_level_per_eV_per_atom_of_its_element": {"Hf 5d": 0.8, "Fe 3d": 0.27, "Sn 5s": 0.021, "Sn 5p": 0.088}}, "structure": {"cell": {"a": 5.35, "c": 8.935}, "sites": [["Hf", "1a", 0, 0, 0], ["Fe", "6i", 0.5, 0, 0.2476], ["Sn", "2c", "1/3", "2/3", 0], ["Sn", "2d", "1/3", "2/3", 0.5], ["Sn", "2e", 0, 0, 0.3268]], "relaxed_in": "r²SCAN", "starting_structure": "a guess, made by putting other elements into another crystal's structure, and relaxing or resizing it with learned potentials"}, "ground_state": {"method": "r²SCAN", "program": "our DFT code", "energy_above_hull_meV_per_atom": 65, "magnetic_order": "antiferromagnetic"}, "notes_on_the_results": {"notes": ["Within 1.5 eV of the Fermi level the density of states, per eV and atom and averaged over about 0.1 eV, is highest (1.54) at +1.30 eV. Within 1.5 eV of the Fermi level it is lowest (0.15) at +0.10 eV."]}, "run_times": {"this_property": ["Our DFT code, r²SCAN single point with density of states (13 atoms, 256 k-points, 1,568-point k-mesh for the density of states, spin-polarised): 3.0 min on 16 vCPUs (Intel Xeon)."]}}